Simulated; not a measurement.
{"formula": "BaV(PO4)2", "space_group": "C2/m", "property": "electronic permittivity and Born charges", "method": {"name": "HSE06 perturbation theory, with the ions held, on the structure from r²SCAN+U (U = 1 eV on V), in its magnetic order and averaged over that order's domains", "program": "dft", "known_error": "In our tests of HSE06 on 15 magnetic insulators, beside four in which it gave no value or didn't finish, the electronic permittivity was typically 6% from the measured one, and no crystal's mean error was much over 10%, except in two compounds of Eu, whose values were 20 and 51% too high."}, "notes": ["The indices and the reflectance, at normal incidence, hold well below the gap and above the vibrations, and the polarisability is by Clausius and Mossotti's relation. A single permittivity is a mean over directions, and the single index and the reflectance follow from the mean electronic permittivity. The principal indices are listed lowest first, and the birefringence is their spread.", "Tensors have x along a and y in the plane of a and b, and a Born tensor is that of the atom at its site's listed position, with a row for each direction of the field. An element's sites are numbered in the structure's order.", "The structure's stability wasn't tested in HSE06.", "The remaining notes are on the crystal's structure and ground state.", "r²SCAN+U can choose the wrong magnetic order, or give one to a crystal that really has none.", "A U can give moments to a compound with one d electron that really has none, as it does the metal SrVO₃, and VO₂, whose ions really pair."], "caution": "Some of these results are doubtful; see the notes after them.", "values": {"electronic_permittivity": 3.28, "refractive_index": 1.81, "principal_refractive_indices": [1.752, 1.802, 1.876], "birefringence": 0.124, "reflectance_below_the_gap": 0.083, "electronic_polarisability_Å3_per_formula_unit": 16.8, "electronic_permittivity_tensor": [[3.49, 0, 0.1], [0, 3.25, 0], [0.1, 0, 3.09]], "born_charges_e": [{"site": "Ba", "mean": 2.79, "tensor": [[2.43, 0, 0.09], [0, 2.48, 0], [-0.28, 0, 3.46]]}, {"site": "V", "mean": 5.35, "tensor": [[6.77, 0, -0.87], [0, 5.22, 0], [1.05, 0, 4.05]]}, {"site": "P", "mean": 4.32, "tensor": [[4.65, 0, 1.16], [0, 4.72, 0], [-0.24, 0, 3.58]]}, {"site": "O1", "mean": -2.3, "tensor": [[-4.22, 0, -1.57], [0, -1.13, 0], [-1.21, 0, -1.55]]}, {"site": "O2", "mean": -1.83, "tensor": [[-1.72, 0, 0.11], [0, -1.52, 0], [0.53, 0, -2.26]]}, {"site": "O3", "mean": -2.13, "tensor": [[-1.66, -1.06, 0.35], [-0.89, -2.96, 0.81], [0.27, 0.6, -1.76]]}]}, "structure": {"cell": {"a": 8.104, "b": 5.202, "c": 7.749, "beta": 95.49}, "sites": [["Ba", "2a", 0, 0, 0], ["V", "2c", 0, 0, 0.5], ["P", "4i", 0.3699, 0, 0.7046], ["O", "4i", 0.2246, 0, 0.5596], ["O", "4i", 0.3151, 0, 0.8858], ["O", "8j", 0.0254, 0.257, 0.3192]], "relaxed_in": "r²SCAN+U (U = 1 eV on V)", "starting_structure": "a calculated one, made by putting other elements into a structure from the Materials Project or the Crystallography Open Database and relaxing it with the learned potential PET-OMat"}, "ground_state": {"method": "r²SCAN+U", "program": "dft", "energy_above_hull_meV_per_atom": 0, "magnetic_order": "antiferromagnetic"}, "notes_on_the_results": {"notes": ["Where the gap without exact exchange is narrow or closed, as it is here, HSE06's electronic permittivity can be far off."]}, "run_times": {"this_property": ["HSE06 single point (24 atoms, 36 k-points, spin-polarised): 22 min on 16 vCPUs (Intel Xeon).", "HSE06 DFPT permittivity and Born charges with their ground state (24 atoms, 36 k-points, further k-points of its own for the field's response, spin-polarised): 9.8 min on 32 vCPUs (Intel Xeon).", "Together these used 11 vCPU-hours."]}}